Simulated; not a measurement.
{"formula": "LaAuAl2", "space_group": "Cmcm", "property": "Mössbauer parameters", "of": {"nucleus": "197Au"}, "method": {"name": "r²SCAN", "program": "dft", "known_error": "Those of linear gold(I) were 11 to 38% too small, and those of square-planar gold(III) up to 1.9 mm/s off, most of all where the measured one is near zero."}, "notes": ["Spin–orbit coupling is left out, which can move the gradients at and beside Au. In our tests it moved some heavy elements' by next to nothing, and Bi's in Bi₂Se₃ by over half.", "Where the asymmetry is near 1, the signs and Vzz's axis say little.", "The line was fitted to shifts from −1.47 to +2.45 mm/s, so one outside that range may be further off."], "values": {"sites": {"Au": {"isomer_shift_mm_per_s": null, "quadrupole_splitting_mm_per_s": 0.84, "Vzz_1e21_V_per_m2": 6.98, "asymmetry": 0.94, "Vzz_axis": "along c"}}}, "structure": {"cell": {"a": 4.615, "b": 10.687, "c": 6.879}, "sites": [["La", "4c", 0, 0.0821, 0.25], ["Au", "4c", 0, 0.7916, 0.25], ["Al", "8f", 0, 0.3694, 0.0552]], "relaxed_in": "r²SCAN", "starting_structure": "a calculated one from the Alexandria database"}, "ground_state": {"method": "r²SCAN", "program": "dft", "energy_above_hull_meV_per_atom": 87, "magnetic_order": "none"}, "notes_on_the_results": {"notes": ["The parameters are for atoms at rest. Velocities are for the γ ray of 77.3 keV. The splitting has the sign of eQVzz, for the ground level's tabulated quadrupole moment Q of +547 mb (Stone, IAEA, INDC(NDS)-0833, 2021).", "At Au the isomer shift comes out as +4.08 mm/s.", "By Löwdin's projections in the DFT code, Au's d orbitals hold 9.49 electrons, and dxy + dx²−y² − (dxz + dyz)/2 − dz² is +0.01, with z along the axis of Vzz. These counts move charge from anions to cations, so they compare only between sites with like neighbours, and to about 0.03 electron. A positive imbalance makes Vzz more positive, but uneven p orbitals, which aren't counted, often outweigh it.", "The isomer shift is against a source in Pt, from the density at the nucleus by a straight line that is fitted to the measured shifts of 12 sites. It misses those by nearly a fifth of their range, so the shift isn't given as a value."]}, "run_times": {"this_property": ["r²SCAN single point with electric field gradients (8 atoms, 2,304 k-points): 79 s on 4 vCPUs (Intel Xeon).", "r²SCAN single point with electric field gradients on a coarser k-mesh as a check (8 atoms, 1,120 k-points): 48 s on 4 vCPUs (Intel Xeon).", "r²SCAN single point (8 atoms, 576 k-points): 16 s on 4 vCPUs (AMD EPYC).", "Together these used 9.5 vCPU-minutes."]}}